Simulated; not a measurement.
{"title": "P in place of Ge, by its depth in H-covered Ge(001)-2×1", "sort": "surface segregation", "process": "epitaxy on Ge from the vapour, or its doping, pretreatment or contamination", "equation": "P (deep) + Ge (shallow) → P (shallow) + Ge (deep)", "surface": "H-covered Ge(001)-2×1: rows of dimers, four to a cell. Each dangling bond bears H.", "series": [{"series": "surface segregation, as the crystal changes (dopant: P; face: (001)-2×1; cover: H)", "what_changes": "the crystal", "here": "Ge, in a cell of four dimers"}, {"series": "surface segregation, as the dopant changes (crystal: Ge; face: (001)-2×1; cover: H; in a cell of four dimers)", "what_changes": "the dopant", "here": "P"}, {"series": "surface segregation, as the cover changes (dopant: P; crystal: Ge; face: (001)-2×1; in a cell of four dimers)", "what_changes": "the cover", "here": "H"}, {"series": "surface segregation, as the face changes (dopant: P; crystal: Ge; cover: H)", "what_changes": "the face", "here": "(001)-2×1, in a cell of four dimers"}], "method": {"slab": "The slab has 14 atomic layers, and was built at the bulk's r²SCAN+rVV10 lattice constants. Its lowest two layers are held, as is the underside's ending of H. The top's reconstruction and cover were chosen, and weren't tested against others. The dopant was relaxed from the lattice's sites. No other form, such as an interstitial, was searched for. For this record DFT relaxed all but the 32 held atoms of the slab's 136 (Ge₁₁₁PH₂₄), in a periodic cell of 11.31 by 11.31 Å at 90° (1.28 nm²) that is 32.5 Å high.", "dft": "Plane-wave PAW DFT in our DFT code, with a cutoff of 510 eV (around which the plane waves fade out), a 2×2 mesh of k-points shifted from Γ by 0.5 and 0.5 of a step, Gaussian smearing of 0.02 eV and a dipole correction. Each gas is one molecule in a box, at the same cutoff. Structures were converged on r²SCAN+rVV10's own forces, to 0.03 eV/Å unless a doubt says otherwise, by our optimiser, in which a learned potential only chooses the next point. Each energy is then a single point with a search for lower electronic states, magnetic ones included. The values in HSE06-D3(BJ), rev-vdW-DF2 and RPBE are such single points on r²SCAN+rVV10's structures, and not those methods' own minima or saddles. RPBE has no dispersion term, so can put a state that dispersion binds, as it does a large adsorbed molecule, far too high. The values on a finer k-mesh are single points on the same structures. VASP 6.6.1 repeated r²SCAN+rVV10's single points, with its own PAW datasets and a cutoff of 600 eV.", "search": "Each slab was relaxed by DFT from the built lattice, with no search for rebuilt forms, so a lower form may exist."}, "known_errors": ["This sort of step missed our check against measurements. Against 6 measured segregation enthalpies on Si(001) and Ge(001), r²SCAN+rVV10 was off by 0.29 eV on average (53% of their mean size), and too low in 4. On the same structures the error was 0.30 eV (53%) in HSE06-D3(BJ), 0.26 eV (47%) in rev-vdW-DF2, 0.28 eV (51%) in RPBE. Of 9 differences over 0.3 eV between those cases, r²SCAN+rVV10 had the right sign in 8, and was off by 0.39 eV (72%) on average. The references are all one laboratory's, from growth that may not have reached equilibrium, and no compound was checked.", "On our structures, mostly of non-metals, VASP's single points repeated 133 of r²SCAN+rVV10's barriers to 0.008 eV on average (1% of their mean size), and 159 reaction energies to 0.012 eV (1%). A finer k-mesh moved such values by under 0.01 eV on average (under 1%), and by 0.17 eV at most.", "Segregation energies can depend more on the k-mesh than that average, where the dopant gives a carrier. A dopant can also give its carrier to the surface's own states, and its energy then needn't have levelled off by the deep reference's layer.", "Energies are electronic ones, extrapolated to no smearing, with no zero-point, thermal or entropy terms and no spin–orbit coupling. They hold for this slab and coverage, and the slab's size wasn't varied for this case."], "values": [{"quantity": "segregation energy to the top atomic layer", "definition": "The neutral slab's energy with the P atom there, less that with it in the ninth atomic layer, so it's negative where the shallower site is favoured. There is one P atom to 128 Å² of the face, so neither state is the dilute bulk's. In a covered site the P atom starts bonded to that site's H.", "eV": {"r²SCAN+rVV10": -0.21, "HSE06-D3(BJ)": -0.22, "rev-vdW-DF2": -0.21, "RPBE": -0.21, "r²SCAN+rVV10 on a finer k-mesh": -0.2}, "agreement": "The slab's 3 methods with dispersion agree on the sign, and span 0.01 eV, or 5% of r²SCAN+rVV10's value. RPBE, without dispersion, has the same sign as r²SCAN+rVV10."}, {"quantity": "segregation energy to the second atomic layer", "definition": "As for the value before, at this site.", "eV": {"r²SCAN+rVV10": -0.22, "HSE06-D3(BJ)": -0.24, "rev-vdW-DF2": -0.21, "RPBE": -0.23, "r²SCAN+rVV10 on a finer k-mesh": -0.17}, "agreement": "The slab's 3 methods with dispersion agree on the sign, and span 0.03 eV, or 14% of r²SCAN+rVV10's value. RPBE, without dispersion, has the same sign as r²SCAN+rVV10."}, {"quantity": "segregation energy to the third atomic layer (between the dimer rows)", "definition": "As for the value before, at this site.", "eV": {"r²SCAN+rVV10": 0.1, "HSE06-D3(BJ)": 0.11, "rev-vdW-DF2": 0.11, "RPBE": 0.1, "r²SCAN+rVV10 on a finer k-mesh": 0.13}, "agreement": "The slab's 3 methods with dispersion agree on the sign, and span 0.01 eV. RPBE, without dispersion, has the same sign as r²SCAN+rVV10."}, {"quantity": "segregation energy to the third atomic layer (under a dimer row)", "definition": "As for the value before, at this site.", "eV": {"r²SCAN+rVV10": -0.27, "HSE06-D3(BJ)": -0.3, "rev-vdW-DF2": -0.26, "RPBE": -0.26, "r²SCAN+rVV10 on a finer k-mesh": -0.24}, "agreement": "The slab's 3 methods with dispersion agree on the sign, and span 0.04 eV, or 15% of r²SCAN+rVV10's value. RPBE, without dispersion, has the same sign as r²SCAN+rVV10."}, {"quantity": "segregation energy to the fourth atomic layer (between the dimer rows)", "definition": "As for the value before, at this site.", "eV": {"r²SCAN+rVV10": 0.05, "HSE06-D3(BJ)": 0.07, "rev-vdW-DF2": 0.03, "RPBE": 0.02, "r²SCAN+rVV10 on a finer k-mesh": 0.07}, "agreement": "The slab's 3 methods with dispersion agree on the sign, and span 0.04 eV."}, {"quantity": "segregation energy to the fourth atomic layer (under a dimer row)", "definition": "As for the value before, at this site.", "eV": {"r²SCAN+rVV10": -0.16, "HSE06-D3(BJ)": -0.17, "rev-vdW-DF2": -0.16, "RPBE": -0.16, "r²SCAN+rVV10 on a finer k-mesh": -0.14}, "agreement": "The slab's 3 methods with dispersion agree on the sign, and span 0.01 eV, or 6% of r²SCAN+rVV10's value. RPBE, without dispersion, has the same sign as r²SCAN+rVV10."}, {"quantity": "segregation energy to the sixth atomic layer", "definition": "As for the value before, at this site.", "eV": {"r²SCAN+rVV10": -0.02, "HSE06-D3(BJ)": -0.01, "rev-vdW-DF2": -0.02, "RPBE": -0.03, "r²SCAN+rVV10 on a finer k-mesh": -0.03}, "agreement": "The slab's 3 methods with dispersion agree on the sign, and span 0.01 eV."}, {"quantity": "segregation energy to the top atomic layer, with that site's H gone to the gas as ½ H₂", "definition": "The energy of the slab with a bare P atom in its top layer and of half a H₂ molecule, less that of the wholly covered slab with the P atom in the ninth atomic layer.", "eV": {"r²SCAN+rVV10": -0.84, "HSE06-D3(BJ)": -0.95, "rev-vdW-DF2": -0.66, "RPBE": -0.82, "r²SCAN+rVV10 on a finer k-mesh": -0.87}, "agreement": "The slab's 3 methods with dispersion agree on the sign, and span 0.29 eV, or 35% of r²SCAN+rVV10's value. RPBE, without dispersion, has the same sign as r²SCAN+rVV10."}], "notes": ["In HSE06-D3(BJ) the total moment of 8 of the states doesn't fit the number of electrons, since levels are partly filled over the k-points. A state with a gap may lie lower in that method."], "states": {"about": "All of these are r²SCAN+rVV10's, unless a key names another method. An atom's number is its place in the cell, and a bonded neighbour is any atom within about 1.3 times the sum of the covalent radii, which at a saddle can be a mere contact. Bader's charges are left out where their basins were doubtful, and on a slab with covalent bonds between like atoms, where their signs can mislead. Löwdin's are on another scale, and are too positive by the electrons that their orbitals miss, as their mean shows. A slab's gap and edges are those of the whole thin slab at its k-points, surface states and underside included, so they aren't the material's own. Those points omit Γ, so they can overstate even the slab's gap, and serve only to compare states. Where a molecule has no bound empty level, its LUMO is a state of its box. The dipole is the whole cell's, and is positive where its positive end is on top.", "each": [{"state": "P in the top atomic layer", "formula": "Ge₁₁₁PH₂₄", "forms_relaxed_by_dft": 1, "bonded_neighbours_Å": {"P6": "H135 1.41, Ge8 2.40, Ge13 2.40, Ge12 2.40"}, "loewdin_charges_e": {"P6": 0.15, "mean of all atoms": 0.03}, "gap_eV": {"r²SCAN+rVV10": 0.0, "HSE06-D3(BJ)": 0.0}, "dipole_e_Å": 0.39, "positions_Å": "P6 6.24 6.24 25.02; Ge8 7.94 7.94 25.17; Ge12 7.18 4.32 23.92; Ge13 4.32 7.18 23.92; H135 5.92 5.92 26.36"}, {"state": "P in the second atomic layer", "formula": "Ge₁₁₁PH₂₄", "forms_relaxed_by_dft": 1, "bonded_neighbours_Å": {"P12": "Ge22 2.36, Ge4 2.38, Ge6 2.38, Ge20 2.50"}, "loewdin_charges_e": {"P12": 0.04, "mean of all atoms": 0.03}, "gap_eV": {"r²SCAN+rVV10": 0.0, "HSE06-D3(BJ)": 0.0}, "dipole_e_Å": 0.27, "positions_Å": "Ge4 8.98 3.43 25.15; Ge6 6.26 6.15 25.15; P12 7.23 4.40 23.86; Ge20 5.66 2.83 22.70; Ge22 8.53 5.70 22.37"}, {"state": "P in the third atomic layer (between the dimer rows)", "formula": "Ge₁₁₁PH₂₄", "forms_relaxed_by_dft": 1, "bonded_neighbours_Å": {"P20": "Ge27 2.44, Ge26 2.44, Ge9 2.46, Ge12 2.46"}, "loewdin_charges_e": {"P20": 0.06, "mean of all atoms": 0.03}, "gap_eV": {"r²SCAN+rVV10": 0.0, "HSE06-D3(BJ)": 0.0}, "dipole_e_Å": 0.16, "positions_Å": "Ge9 4.15 1.32 23.91; Ge12 7.16 4.33 23.91; P20 5.66 2.83 22.67; Ge26 7.06 1.43 21.24; Ge27 4.26 4.23 21.24"}, {"state": "P in the third atomic layer (under a dimer row)", "formula": "Ge₁₁₁PH₂₄", "forms_relaxed_by_dft": 1, "bonded_neighbours_Å": {"P22": "Ge14 2.38, Ge12 2.38, Ge28 2.39, Ge30 2.39"}, "loewdin_charges_e": {"P22": 0.08, "mean of all atoms": 0.03}, "gap_eV": {"r²SCAN+rVV10": 0.0, "HSE06-D3(BJ)": 0.0}, "dipole_e_Å": 0.22, "positions_Å": "Ge12 7.18 4.35 23.87; Ge14 9.79 6.96 23.87; P22 8.49 5.66 22.37; Ge28 9.89 4.26 21.03; Ge30 7.09 7.06 21.03"}, {"state": "P in the fourth atomic layer (between the dimer rows)", "formula": "Ge₁₁₁PH₂₄", "forms_relaxed_by_dft": 1, "bonded_neighbours_Å": {"P27": "Ge38 2.44, Ge35 2.44, Ge21 2.45, Ge20 2.45"}, "loewdin_charges_e": {"P27": 0.05, "mean of all atoms": 0.03}, "gap_eV": {"r²SCAN+rVV10": 0.0, "HSE06-D3(BJ)": 0.0}, "dipole_e_Å": 0.13, "positions_Å": "Ge20 5.63 2.86 22.68; Ge21 2.86 5.63 22.68; P27 4.24 4.24 21.20; Ge35 2.87 2.87 19.72; Ge38 5.61 5.61 19.72"}, {"state": "P in the fourth atomic layer (under a dimer row)", "formula": "Ge₁₁₁PH₂₄", "forms_relaxed_by_dft": 1, "bonded_neighbours_Å": {"P30": "Ge22 2.39, Ge24 2.39, Ge38 2.40, Ge40 2.40"}, "loewdin_charges_e": {"P30": 0.09, "mean of all atoms": 0.03}, "gap_eV": {"r²SCAN+rVV10": 0.0, "HSE06-D3(BJ)": 0.0}, "dipole_e_Å": 0.18, "positions_Å": "Ge22 8.46 5.68 22.37; Ge24 5.68 8.46 22.37; P30 7.07 7.07 21.02; Ge38 5.63 5.64 19.74; Ge40 8.51 8.51 19.74"}, {"state": "P in the sixth atomic layer", "formula": "Ge₁₁₁PH₂₄", "forms_relaxed_by_dft": 1, "bonded_neighbours_Å": {"P44": "Ge52 2.40, Ge36 2.42, Ge38 2.42, Ge54 2.43"}, "loewdin_charges_e": {"P44": 0.07, "mean of all atoms": 0.03}, "gap_eV": {"r²SCAN+rVV10": 0.0, "HSE06-D3(BJ)": 0.0}, "dipole_e_Å": 0.07, "positions_Å": "Ge36 8.43 2.81 19.70; Ge38 5.64 5.60 19.70; P44 7.04 4.22 18.29; Ge52 5.67 2.84 16.88; Ge54 8.47 5.64 16.94"}, {"state": "P in the ninth atomic layer", "formula": "Ge₁₁₁PH₂₄", "forms_relaxed_by_dft": 1, "bonded_neighbours_Å": {"P70": "Ge59 2.41, Ge76 2.42, Ge77 2.42, Ge62 2.44"}, "loewdin_charges_e": {"P70": 0.06, "mean of all atoms": 0.03}, "gap_eV": {"r²SCAN+rVV10": 0.0, "HSE06-D3(BJ)": 0.0}, "dipole_e_Å": -0.07, "positions_Å": "Ge59 4.25 4.25 15.41; Ge62 7.06 7.06 15.47; P70 5.66 5.66 14.05; Ge76 7.06 4.26 12.65; Ge77 4.26 7.06 12.65"}, {"state": "P in the top atomic layer, without that site's H", "formula": "Ge₁₁₁PH₂₃", "forms_relaxed_by_dft": 1, "bonded_neighbours_Å": {"P6": "Ge13 2.38, Ge12 2.38, Ge8 2.41"}, "loewdin_charges_e": {"P6": -0.13, "mean of all atoms": 0.03}, "gap_eV": {"r²SCAN+rVV10": 0.96, "HSE06-D3(BJ)": 1.32}, "band_edges_from_the_vacuum_eV": {"r²SCAN+rVV10": {"highest_filled": -4.74, "lowest_empty": -3.78}, "HSE06-D3(BJ)": {"highest_filled": -4.88, "lowest_empty": -3.57}}, "dipole_e_Å": 0.0, "positions_Å": "P6 6.13 6.13 25.29; Ge8 7.83 7.83 25.15; Ge12 7.11 4.44 23.93; Ge13 4.44 7.11 23.93"}, {"state": "H₂ in the gas", "formula": "H₂", "bonded_neighbours_Å": {"H1": "H2 0.74"}, "loewdin_charges_e": {"H1": 0.04, "mean of all atoms": 0.04}, "homo_lumo_gap_eV": {"r²SCAN+rVV10": 10.91, "HSE06-D3(BJ)": 11.48}}]}, "run_times": ["r²SCAN+rVV10 relaxation in our DFT code, with the learned potential PET-MAD choosing the steps, 8 runs (136 atoms): 299 to 718 s each on 32 vCPUs (AMD EPYC, Intel Xeon).", "r²SCAN+rVV10 single point in our DFT code, with a search for lower electronic states, 8 runs (136 atoms): 299 to 484 s each on 32 vCPUs (AMD EPYC 9755, Intel Xeon).", "r²SCAN+rVV10 relaxation in our DFT code, with the learned potential PET-MAD choosing the steps (135 atoms): 365 s on 16 vCPUs (Intel Xeon).", "r²SCAN+rVV10 single point in our DFT code, with a search for lower electronic states (135 atoms): 454 s on 16 vCPUs (AMD EPYC).", "r²SCAN+rVV10 relaxation of a molecule in our DFT code, with the learned potential PET-MAD choosing the steps (2 atoms): 15 s on 8 vCPUs (AMD EPYC).", "r²SCAN+rVV10 single point of a molecule in our DFT code, with a search for lower electronic states, 2 runs (2 atoms): 18 to 20 s each on 8 vCPUs (AMD EPYC).", "rev-vdW-DF2 single point in our DFT code, with a search for lower electronic states, 8 runs (136 atoms): 138 to 711 s each on 32 vCPUs (AMD EPYC, AMD EPYC 9755, Intel Xeon).", "RPBE single point in our DFT code, with a search for lower electronic states, 8 runs (136 atoms): 213 to 768 s each on 32 vCPUs (AMD EPYC, AMD EPYC 9755, Intel Xeon).", "HSE06-D3(BJ) single point in our DFT code, with a search for lower electronic states, 2 runs (136 atoms): 36 to 37 s each on one H100.", "r²SCAN+rVV10 single point in our DFT code, with a search for lower electronic states, 9 runs (135 to 136 atoms): 423 to 2,239 s each on 60 vCPUs (AMD EPYC, Intel Xeon).", "HSE06-D3(BJ) single point in our DFT code, with a search for lower electronic states, 6 runs (136 atoms): 853 to 1,562 s each on 60 vCPUs (AMD EPYC).", "rev-vdW-DF2 single point in our DFT code, with a search for lower electronic states (135 atoms): 499 s on 16 vCPUs (AMD EPYC 9755).", "RPBE single point in our DFT code, with a search for lower electronic states (135 atoms): 204 s on 16 vCPUs (AMD EPYC).", "HSE06-D3(BJ) single point in our DFT code, with a search for lower electronic states (135 atoms): 2,270 s on 32 vCPUs (Intel Xeon).", "rev-vdW-DF2 single point of a molecule in our DFT code, with a search for lower electronic states (2 atoms): 9 s on 8 vCPUs (AMD EPYC).", "RPBE single point of a molecule in our DFT code, with a search for lower electronic states (2 atoms): 6 s on 8 vCPUs (AMD EPYC).", "HSE06-D3(BJ) single point of a molecule in our DFT code, with a search for lower electronic states (2 atoms): 9 s on 8 vCPUs (AMD EPYC).", "ωB97M-V single point of a molecule in our DFT code, with a search for lower electronic states (2 atoms): 22 s on 8 vCPUs (AMD EPYC)."]}